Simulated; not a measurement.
{"material": "amorphous SiO₂/largely crystalline HfO₂ with an oxide layer of 50% La and 50% Zr", "family": "dipole layers between amorphous silica and largely crystalline hafnia", "design": {"dopant": "Zr", "codopant": "La", "share": 50}, "added_cations_1e14_per_cm2": {"La": 3.63, "Zr": 3.63}, "method": "Learned potentials made this structure. NEP89 quenched the two films, and PET-MAD relaxed them, and then, with every mass set to 25 u, melted the middle of the stack at 5000 K, held it at 3200 K for 4.5 ps, cooled it to 1400 K in 9 ps and then to 100 K, and relaxed it. r²SCAN at 500 eV (PAW, Γ point, dipole correction) then relaxed it for up to 12 steps, towards 0.12 eV/Å. Atoms tagged 0 stayed where the potentials put them, and those tagged 2 moved as one body. The undoped stacks' and crystalline oxides' values were calculated beforehand in the DFT code, with the same PAW files. A threshold shift is the vacuum step of a blank, which is the same stack with a layer of HfO₂, less this stack's.", "check_against_measurements": "This method missed its check: for six elements, differences between mean shifts were 0.32 V off, where 0.25 was allowed and predicting no change gives 0.44. That supports a large change's direction, and not its size. The other quantities are unchecked. No measured shift was compared for Zr.", "limits": "There is no silicon channel, gate metal or fixed charge, and the layer was put at the interface by hand. The potentials have no explicit long-range electrostatics. PET-MAD's energies favour large dipoles more than r²SCAN's do, so it probably exaggerates differences between layers. The slab's free faces can set its gap. The melt's height is fixed by an assumed volume for each oxide, which the added thickness mostly repeats.", "note": "This is one small glass. Its step scatters from glass to glass by 0.6 to 1.2 V, depending on the layer, so only the mean of many is a prediction. A state's shares are as the DFT code divides it among the atoms, and another division would give other shares.", "zero_of_the_shifts": "The blank only adds HfO₂ to HfO₂, which should shift nothing, yet its vacuum step lies 0.26 ± 0.05 V from that of the stack with no layer, for an unknown cause. So the zero of these shifts is unsure by about that much, and those from the blank were mostly more negative than the measured ones.", "threshold_shift_of_all_cells_V": {"mean": -0.437, "standard_error": 0.067, "cells": 128, "mean_from_the_stack_with_no_layer": -0.173}, "r2SCAN": {"vacuum_step_hafnia_less_silica_eV": -1.252, "slab_gap_eV": 4.053, "highest_filled_state_shares": {"Si": 0.02, "O": 0.95, "Hf": 0.02, "La": 0.01, "Zr": 0.0}, "lowest_empty_state_shares": {"Si": 0.0, "O": 0.4, "Hf": 0.6, "La": 0.0, "Zr": 0.0}, "threshold_shift_V": -0.581, "largest_force_left_eV_per_angstrom": 0.398, "dopants": {"La": {"effective_coordination_number": 5.94, "oxygen_bond_angstrom": 2.436, "share_of_its_oxygens_on_Si": 0.5, "share_of_its_oxygens_on_Hf": 0.5}, "Zr": {"effective_coordination_number": 5.1, "oxygen_bond_angstrom": 2.067, "share_of_its_oxygens_on_Si": 0.53, "share_of_its_oxygens_on_Hf": 0.29}}, "Si_O_Si_bridges": 41, "oxygens_on_one_Si": 14, "O_O_bonds": 0}, "structure_from_the_learned_potentials": {"cell_angstrom": [10.5, 10.5, 29.0], "elements": "Si O O O O Si O Si O O O O O O O O Si O O O O Si Si O Si Si Si Si O O O O O O O O O Si O O O Si Si O O O Si O Si Si Si Si O O Si O O O O O O O Si Si O O Si Si O Si O O Hf O O O Hf O O Hf O Hf Hf Hf O O O Hf Hf Hf O O O O O O O O O O O Hf O Hf Hf O O O Hf Hf O Hf O Hf O O O O O Hf Hf O O O O O Hf O O O O Hf Hf O Hf O O O O O O O Hf Hf O O O O La La Zr O La O Zr O La O Zr O O Zr O O O O", "tags": "1111100110011010000000000111011101111111110010011001101101101011000000012121111111212112121212121221222211211111112122222122211122122111222212221111111111111111111111", "positions_angstrom": [[2.576, 9.64, 10.77], [6.613, 4.775, 11.883], [8.256, 2.271, 16.338], [2.336, 6.078, 12.212], [3.977, 10.389, 10.271], [8.188, 0.898, 6.698], [1.486, 5.811, 5.05], [2.367, 0.461, 13.575], [2.553, 8.074, 10.493], [5.612, 6.841, 7.046], [10.018, 4.666, 8.309], [8.289, 3.463, 10.081], [10.329, 3.094, 11.692], [2.063, 1.444, 7.669], [2.699, 9.926, 12.348], [3.98, 1.221, 5.721], [5.26, 0.381, 6.292], [0.76, 6.857, 7.365], [5.217, 0.581, 7.892], [10.128, 4.132, 5.802], [8.543, 2.496, 7.025], [6.962, 6.324, 7.844], [1.515, 7.2, 5.959], [6.756, 0.891, 5.886], [4.861, 9.972, 9.0], [1.651, 6.793, 10.95], [9.46, 2.384, 10.488], [8.461, 3.114, 14.948], [9.312, 0.175, 5.724], [1.414, 1.536, 12.912], [8.373, 7.198, 13.281], [3.478, 9.431, 16.426], [3.102, 7.544, 6.172], [1.505, 10.23, 14.75], [5.251, 2.654, 12.209], [3.793, 0.871, 14.16], [6.273, 9.452, 9.582], [0.449, 2.798, 13.184], [1.463, 10.412, 9.929], [10.388, 1.762, 9.239], [6.799, 5.552, 9.308], [5.992, 3.792, 13.051], [1.259, 4.335, 5.763], [4.125, 8.691, 8.307], [1.516, 5.794, 9.658], [7.865, 5.227, 6.979], [2.407, 1.551, 6.039], [9.437, 9.827, 12.925], [8.645, 10.085, 11.571], [0.943, 5.465, 8.186], [9.067, 4.085, 7.058], [7.774, 9.156, 9.005], [7.234, 3.111, 13.89], [0.387, 9.993, 7.588], [2.138, 8.969, 15.612], [1.366, 3.907, 13.89], [1.448, 0.438, 5.343], [8.866, 9.198, 10.196], [0.204, 7.423, 11.389], [7.754, 7.709, 8.277], [8.628, 1.142, 11.104], [8.077, 10.421, 8.044], [7.599, 4.877, 10.595], [9.539, 6.679, 12.267], [0.643, 8.482, 5.406], [5.111, 9.277, 5.967], [0.287, 9.986, 5.965], [4.492, 8.036, 6.85], [2.027, 2.975, 5.305], [0.948, 0.635, 8.59], [1.867, 4.512, 7.266], [8.848, 5.772, 11.123], [8.442, 9.542, 22.412], [6.279, 4.673, 18.751], [4.561, 9.535, 23.898], [5.945, 2.593, 20.002], [10.064, 0.738, 19.715], [6.454, 0.855, 18.363], [8.931, 0.266, 18.124], [1.864, 5.868, 17.671], [7.439, 6.398, 16.392], [4.51, 7.836, 19.838], [0.608, 0.78, 23.509], [2.305, 9.66, 18.36], [7.327, 0.793, 22.129], [8.715, 6.028, 20.272], [8.763, 7.867, 18.321], [5.859, 0.788, 23.523], [7.654, 6.098, 18.349], [3.199, 6.026, 22.418], [3.368, 9.537, 20.237], [1.752, 9.528, 23.936], [6.071, 7.336, 18.71], [4.562, 6.029, 23.9], [3.784, 6.003, 20.357], [1.754, 6.025, 23.937], [1.072, 8.883, 16.838], [7.007, 6.041, 23.95], [1.757, 2.526, 23.936], [0.73, 9.41, 19.687], [4.612, 4.285, 21.935], [0.61, 7.778, 23.514], [4.608, 0.783, 21.937], [0.609, 4.278, 23.512], [2.211, 2.493, 18.418], [3.633, 0.779, 18.346], [4.565, 2.537, 23.892], [8.921, 4.616, 15.153], [7.258, 2.806, 18.301], [10.002, 7.806, 19.877], [0.718, 2.472, 19.952], [4.966, 0.824, 19.859], [0.953, 4.087, 18.07], [10.093, 4.199, 19.683], [9.854, 0.792, 21.925], [3.4, 2.566, 20.21], [9.859, 7.786, 21.93], [4.612, 7.777, 21.94], [9.812, 9.541, 23.883], [5.858, 4.288, 23.525], [8.445, 6.041, 22.418], [8.746, 4.332, 18.204], [7.33, 7.789, 22.132], [7.008, 2.539, 23.945], [7.004, 9.539, 23.942], [8.703, 9.549, 20.345], [4.662, 4.208, 19.835], [5.883, 9.505, 19.998], [2.081, 0.778, 22.121], [9.813, 6.036, 23.891], [8.695, 2.483, 20.039], [8.443, 2.542, 22.414], [3.198, 9.529, 22.419], [1.019, 0.845, 18.023], [7.339, 9.449, 18.555], [8.995, 8.68, 15.462], [9.856, 4.29, 21.929], [2.085, 7.776, 22.128], [7.329, 4.295, 22.134], [2.081, 4.277, 22.123], [2.836, 2.46, 16.399], [9.815, 2.538, 23.885], [5.86, 7.785, 23.527], [3.197, 2.529, 22.414], [4.993, 4.407, 14.21], [6.398, 9.219, 16.823], [3.483, 4.356, 18.158], [0.608, 6.216, 16.123], [5.244, 0.628, 16.152], [5.164, 7.375, 16.034], [1.866, 5.843, 14.145], [6.741, 0.364, 14.423], [5.364, 0.525, 12.419], [3.07, 7.618, 18.34], [9.226, 6.565, 15.29], [5.781, 8.225, 14.203], [9.875, 0.274, 16.007], [3.146, 5.617, 15.944], [7.571, 9.081, 14.006], [5.7, 2.958, 16.889], [0.671, 6.239, 19.342], [4.138, 3.825, 16.037], [2.47, 7.786, 14.62], [10.453, 6.142, 13.537], [7.138, 9.642, 12.018], [9.759, 2.3, 14.235]]}, "structure_after_r2SCAN": {"cell_angstrom": [10.5, 10.5, 29.0], "elements": "Si O O O O Si O Si O O O O O O O O Si O O O O Si Si O Si Si Si Si O O O O O O O O O Si O O O Si Si O O O Si O Si Si Si Si O O Si O O O O O O O Si Si O O Si Si O Si O O Hf O O O Hf O O Hf O Hf Hf Hf O O O Hf Hf Hf O O O O O O O O O O O Hf O Hf Hf O O O Hf Hf O Hf O Hf O O O O O Hf Hf O O O O O Hf O O O O Hf Hf O Hf O O O O O O O Hf Hf O O O O La La Zr O La O Zr O La O Zr O O Zr O O O O", "tags": "1111100110011010000000000111011101111111110010011001101101101011000000012121111111212112121212121221222211211111112122222122211122122111222212221111111111111111111111", "positions_angstrom": [[2.624, 9.65, 10.78], [6.629, 4.762, 11.817], [7.812, 1.903, 15.962], [2.273, 5.82, 12.087], [3.995, 10.413, 10.251], [8.188, 0.898, 6.698], [1.486, 5.811, 5.05], [2.305, 0.527, 13.459], [2.554, 8.069, 10.611], [5.612, 6.841, 7.046], [10.018, 4.666, 8.309], [8.129, 3.328, 9.964], [10.164, 3.035, 11.584], [2.063, 1.444, 7.669], [2.889, 10.0, 12.34], [3.98, 1.221, 5.721], [5.26, 0.381, 6.292], [0.76, 6.857, 7.365], [5.217, 0.581, 7.892], [10.128, 4.132, 5.802], [8.543, 2.496, 7.025], [6.962, 6.324, 7.844], [1.515, 7.2, 5.959], [6.756, 0.891, 5.886], [4.861, 9.972, 9.0], [1.652, 6.743, 10.936], [9.309, 2.272, 10.414], [8.083, 2.763, 14.609], [9.312, 0.175, 5.724], [1.117, 1.264, 12.709], [8.263, 7.068, 12.991], [3.256, 8.758, 16.178], [3.102, 7.544, 6.172], [1.61, 10.081, 14.583], [4.934, 2.833, 11.807], [3.596, 1.36, 14.004], [6.277, 9.458, 9.564], [0.217, 2.566, 13.041], [1.502, 10.408, 9.925], [10.303, 1.675, 9.22], [6.687, 5.498, 9.238], [5.752, 3.784, 12.796], [1.259, 4.335, 5.763], [4.125, 8.691, 8.307], [1.56, 5.812, 9.612], [7.865, 5.227, 6.979], [2.407, 1.551, 6.039], [9.31, 9.779, 13.026], [8.564, 9.982, 11.636], [0.943, 5.465, 8.186], [9.067, 4.085, 7.058], [7.782, 9.154, 9.01], [6.857, 2.701, 13.493], [0.387, 9.993, 7.588], [1.93, 8.621, 15.262], [1.248, 3.528, 13.81], [1.448, 0.438, 5.343], [8.856, 9.158, 10.228], [0.183, 7.328, 11.367], [7.754, 7.709, 8.277], [8.488, 1.05, 11.116], [8.077, 10.421, 8.044], [7.521, 4.79, 10.461], [9.446, 6.506, 12.043], [0.643, 8.482, 5.406], [5.111, 9.277, 5.967], [0.287, 9.986, 5.965], [4.492, 8.036, 6.85], [2.027, 2.975, 5.305], [0.948, 0.635, 8.59], [1.867, 4.512, 7.266], [8.822, 5.683, 10.816], [8.016, 8.979, 22.023], [5.83, 4.111, 18.325], [4.135, 8.972, 23.51], [5.504, 2.032, 19.593], [9.606, 0.203, 19.32], [6.041, 0.315, 17.955], [8.53, -0.245, 17.682], [1.5, 5.296, 17.402], [7.114, 5.929, 16.041], [4.072, 7.275, 19.434], [0.181, 0.218, 23.12], [1.857, 9.138, 18.038], [6.9, 0.23, 21.74], [8.248, 5.486, 19.896], [8.366, 7.301, 17.951], [5.432, 0.225, 23.134], [7.21, 5.562, 17.99], [2.773, 5.463, 22.029], [2.963, 8.998, 19.872], [1.326, 8.965, 23.548], [5.564, 6.74, 18.227], [4.135, 5.467, 23.511], [3.365, 5.439, 19.964], [1.327, 5.463, 23.548], [0.738, 8.562, 16.355], [6.58, 5.479, 23.562], [1.33, 1.964, 23.547], [0.295, 8.835, 19.319], [4.185, 3.723, 21.546], [0.183, 7.216, 23.125], [4.181, 0.22, 21.548], [0.182, 3.716, 23.124], [1.738, 1.978, 18.104], [3.196, 0.241, 17.981], [4.138, 1.975, 23.503], [8.492, 4.282, 14.736], [6.813, 2.296, 17.883], [9.584, 7.243, 19.509], [0.251, 1.949, 19.634], [4.548, 0.252, 19.478], [0.472, 3.557, 17.732], [9.636, 3.662, 19.313], [9.428, 0.23, 21.536], [2.974, 2.004, 19.859], [9.432, 7.224, 21.541], [4.185, 7.215, 21.551], [9.385, 8.979, 23.494], [5.432, 3.725, 23.136], [8.018, 5.479, 22.029], [8.296, 3.815, 17.828], [6.903, 7.227, 21.743], [6.581, 1.976, 23.556], [6.578, 8.976, 23.553], [8.268, 9.007, 19.942], [4.226, 3.639, 19.439], [5.462, 8.927, 19.507], [1.654, 0.215, 21.732], [9.386, 5.473, 23.502], [8.231, 1.924, 19.619], [8.016, 1.98, 22.025], [2.771, 8.966, 22.031], [0.581, 0.308, 17.752], [6.992, 8.929, 18.093], [8.641, 8.266, 15.255], [9.43, 3.727, 21.54], [1.659, 7.214, 21.739], [6.903, 3.732, 21.745], [1.655, 3.715, 21.734], [2.151, 1.964, 16.109], [9.388, 1.975, 23.496], [5.434, 7.223, 23.138], [2.771, 1.967, 22.026], [4.849, 4.365, 14.024], [6.166, 8.662, 16.312], [3.013, 3.775, 17.814], [0.271, 5.828, 15.878], [4.832, 0.049, 15.918], [4.851, 6.665, 15.585], [1.595, 5.526, 13.927], [6.373, 0.02, 14.248], [5.488, 0.773, 12.253], [2.527, 7.072, 18.05], [8.93, 6.214, 15.014], [5.452, 7.68, 13.799], [9.624, -0.142, 15.535], [2.789, 5.081, 15.646], [7.115, 8.681, 13.882], [5.112, 2.414, 16.46], [0.244, 5.654, 19.055], [3.566, 3.132, 15.473], [2.122, 7.473, 14.212], [10.19, 5.707, 13.268], [7.036, 9.516, 11.969], [9.468, 2.033, 13.985]]}, "run_times": ["melt and quench of 2 cells with the learned potential PET-MAD, 64 runs (166 atoms): 2,901 to 5,282 s each on 4 vCPUs (AMD EPYC, Intel Xeon).", "r²SCAN relaxation, 128 runs (166 atoms): 140 to 1,942 s each on 16 vCPUs (AMD EPYC, Intel Xeon).", "HSE06 single point, 4 runs (166 atoms): 425 to 568 s each on 16 vCPUs (AMD EPYC)."]}